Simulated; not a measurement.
{"formula": "BaNb5O8", "space_group": "P4/m", "property": "relaxed structure and formation energy", "method": {"name": "r²SCAN", "program": "dft", "known_error": "On oxides and halides in our tests, it missed measured formation enthalpies by 0.07 eV per atom and volumes by 1% on average. Its competing phases and elements may have used any of our builds. Put on one zero, their energies agreed within 0.13 meV per atom in nine of ten, but about one magnetic run in fifty ended in another state."}, "notes": ["A learned potential took the relaxation's first steps, and DFT finished it. No distortion of lower symmetry was looked for, except any that an order of spins or orbitals brings, so the crystal may be unstable against one.", "The hull is built from a list of measured and predicted phases of these elements, in the same method. Most of those were relaxed by a learned potential and then loosely by DFT, which in a few left the potential's cell as it was.", "In our tests the cohesive energies of 22 transition metals missed by 0.4 eV per atom on average, and a compound carries its elements' errors in proportion.", "The states at the Fermi level are averaged over about 0.1 eV.", "A label such as Nb1 counts that element's sites, in the structure's order.", "The formation energy is relative to bcc Ba, bcc Nb and O₂ molecules.", "Our list of phases has no other structure of this formula, so none was compared.", "The relaxed crystal is itself among the listed phases, one from the Materials Project."], "values": {"formation_energy_eV_per_atom": -2.72, "energy_above_hull_meV_per_atom": 0, "cohesive_energy_eV_per_atom": 6.79, "band_gap_eV": 0.0, "states_at_fermi_level_per_eV_per_atom": 0.13, "unenhanced_sommerfeld_coefficient_mJ_per_K2_per_mol_of_atoms": 0.31, "density_g_per_cm3": 6.71, "volume_Å3_per_atom": 12.9, "magnetic_order": "none", "dimensions_of_bonding": 3, "is_polar": false, "nearest_neighbours_Å": {"Nb–O": 2.06, "Ba–O": 2.9}, "neighbours": {"Ba": "12 O (4 at 2.90 and 8 at 2.94 Å) [BaO₁₂ cuboctahedron]", "Nb1": "4 O at 2.10 Å and 8 Nb at 2.88 Å", "Nb2": "5 O at 2.06 to 2.16 Å and 4 Nb (2 at 2.85 and 2 at 2.88 Å) [NbO₅ square pyramid]", "O1": "3 Nb (2 at 2.06 and 1 at 2.10 Å) and 1 Ba at 2.90 Å", "O2": "3 Nb (1 at 2.09, 1 at 2.11 and 1 at 2.16 Å) and 2 Ba at 2.94 Å"}, "shortest_distances_of_other_pairs_Å": {"Ba–Nb": 3.64}, "lowest_mixture_of_other_formulas": [{"formula": "Ba3Nb16O23", "space_group": "Cmmm", "share_of_atoms": 0.346, "formation_energy_eV_per_atom": -2.629, "structure_is_from": "the Materials Project"}, {"formula": "Ba4Nb14O23", "space_group": "Cmmm", "share_of_atoms": 0.338, "formation_energy_eV_per_atom": -2.747, "structure_is_from": "the Materials Project"}, {"formula": "BaNb8O14", "space_group": "Pbam", "share_of_atoms": 0.316, "formation_energy_eV_per_atom": -2.779, "structure_is_from": "the Materials Project"}], "energy_above_that_mixture_meV_per_atom": -3}, "structure": {"cell": {"a": 6.623, "c": 4.118}, "sites": [["Ba", "1a", 0, 0, 0], ["Nb", "1c", 0.5, 0.5, 0], ["Nb", "4k", 0.2118, 0.4008, 0.5], ["O", "4j", 0.2043, 0.3865, 0], ["O", "4k", 0.0991, 0.6982, 0.5]], "relaxed_in": "r²SCAN", "before_relaxation": {"source": "a calculated one from the Materials Project", "space_group": "P4/m", "cell": {"a": 6.673, "c": 4.151}, "sites": [["Ba", "1a", 0, 0, 0], ["Nb", "1c", 0.5, 0.5, 0], ["Nb", "4k", 0.2119, 0.4016, 0.5], ["O", "4j", 0.2037, 0.3868, 0], ["O", "4k", 0.0991, 0.699, 0.5]]}}, "notes_on_the_results": {"notes": ["Through its 12 O, Ba shares faces with 2 Ba and 8 Nb, and corners with 12 Nb. Through its 4 O, Nb1 shares corners with 4 Ba and 8 Nb (Nb–O–Nb 88°). Through its 5 O, Nb2 shares faces with 2 Ba, an edge with 1 Nb, and corners with 2 Ba and 8 Nb (Nb–O–Nb 86 to 179°).", "No lower state came from starting with parallel or opposed spins."]}, "run_times": {"relaxation_and_ground_state": ["r²SCAN single point, 9 runs (14 atoms): from 5 s (90 k-points, light settings) to 30 s (90 k-points, spin-polarised, light settings) on 4 vCPUs (AMD EPYC), summing to 1.8 min.", "r²SCAN single point, 5 runs: from 7 s (28 atoms, 63 k-points, spin-polarised, light settings) to 8 s (14 atoms, 504 k-points) on 16 vCPUs (AMD EPYC), summing to 39 s.", "r²SCAN relaxation (14 atoms, 192 k-points, 6 steps): 5 s on 16 vCPUs (AMD EPYC).", "r²SCAN single point with band energies (14 atoms, 250 k-points, bands at 176 k-points): 12 s on 16 vCPUs (AMD EPYC).", "Together these used 22 vCPU-minutes."]}}